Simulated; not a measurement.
{"material": "amorphous Sb₁₅Si₁₄Se₇₁", "family": "selector and phase-change alloys", "design": {"base": "Se", "second": "Sb", "second_percent": 15, "third": "Si", "third_percent": 14, "fourth": null, "fourth_percent": 0}, "nominal_atomic_percent": {"Sb": 15.0, "Se": 71.0, "Si": 14.0}, "method": "A learned potential (a NEP) cooled 6 melts of about 100 atoms (starting temperature 1200 K) at 0.7 K/ps, under 0.3 GPa, and another, PET-MAD, annealed them. r²SCAN+rVV10 then relaxed each glass's atoms and volume at 0 K. The melts were cooled under a load, which was chosen to bring six trial glasses near their measured densities. So fast a quench leaves more disorder than a real glass has, and the composition may really crystallise or unmix. VASP then calculated the cells in r²SCAN+rVV10 at one k-point, without spin. A cell counts as relaxed if no force is over 0.15 eV/Å. A learned potential proposes how the ions follow a strain or a field, and directions in which it slides are pinned. That can leave one cell's modulus a fifth too high. The moduli are Voigt's averages, an upper bound. Neighbours are counted within 0.4 Å of the sum of their covalent radii but not across four-membered rings, and their means are over the atoms. The mean bond length averages each kind of bond's median. The formation energy is from the elements' crystals and molecules, whose runs had their own cutoff and k-meshes, with no correction. The electrons' responses are plain r²SCAN's. The spectrum is of independent electrons on a finer mesh, with the empty bands raised by HSE06's shift. Tauc's line is fitted where α is 100,000 to 400,000 per cm. The index is at 1550 nm, from that spectrum alone. The index leaves out the defects' absorption, below the Tauc gap or under 0.25 eV in r²SCAN. A nearly gapless cell's index can be a fifth from the others'.", "check_against_measurements": {"summary": "Against measurements on chalcogenide films and glasses, this method's mean error, and its root-mean-square error in a change, were: density 3% low and 4% (32 cases, and 1 with no value); Young's modulus 14% low and 20% (32 cases); index 7% high and 11% (18 cases); dielectric constant κ 4% high and 24% (8 cases, and 2 with no value); Tauc gap 22% low and 29% (27 cases). Over amorphous materials of all sorts, they were 1% high and 2% for 50 bond lengths, and 1% high and 13% for 53 coordination numbers. Between like materials the Tauc gap did no better than predicting no change. There were too few cases to judge dielectric constant κ. No formation energy or thermal conductivity was compared.", "properties": {"density": {"bar": "met", "least_change_taken_as_resolved": "10%"}, "Young's modulus": {"bar": "missed, with an error in a change of 20%, against a bar of 13% and 44% for predicting no change", "least_change_taken_as_resolved": "22%"}, "refractive index": {"bar": "missed, with an error in a change of 11%, against a bar of 3.5% and 22% for predicting no change", "least_change_taken_as_resolved": "13%"}, "mean bond length": {"bar": "missed, with an error in a change of 2.7% among films, against a bar of 2% and 22% for predicting no change", "least_change_taken_as_resolved": "4%"}, "mean coordination number": {"bar": "missed, with an error in a change of 13% (15% among films), against a bar of 10% and 69% for predicting no change", "least_change_taken_as_resolved": "17%"}}, "failed": {"Tauc gap, between like materials": "an error in a change of 29%, against a bar of 9% and 24% for predicting no change"}}, "remarks": ["Tauc's line is fitted to the cells' mean r²SCAN spectrum of independent electrons, raised by that much, where α is 100,000 to 400,000 cm⁻¹."], "density_g_per_cm3": {"mean": 4.252, "standard_error": 0.03, "cells": 6}, "youngs_modulus_gpa": {"mean": 14.764, "standard_error": 0.745, "cells": 6}, "refractive_index": {"mean": 2.596, "standard_error": 0.007, "cells": 4}, "tauc_gap_ev": {"mean": 1.693, "standard_error": 0.064, "cells": 4}, "mean_coordination": {"mean": 2.473, "standard_error": 0.011, "cells": 6}, "mean_bond_length_angstrom": {"mean": 2.433, "standard_error": 0.003, "cells": 6}, "formation_energy_ev_per_atom": {"mean": -0.22, "standard_error": 0.002, "cells": 6}, "reuss_lower_bound_on_youngs_modulus_gpa": 13.011, "neighbours": {"Sb": {"Se": {"number": 3.233, "median_distance_angstrom": 2.633}}, "Se": {"Sb": {"number": 0.683, "median_distance_angstrom": 2.633}, "Se": {"number": 0.54, "median_distance_angstrom": 2.359}, "Si": {"number": 0.789, "median_distance_angstrom": 2.286}}, "Si": {"Se": {"number": 4.0, "median_distance_angstrom": 2.286}}}, "spectrum": {"note": "Near and below the gap it includes the defect states that so fast a quench leaves.", "photon_energy_ev": [0.7, 1.2, 1.7, 2.2, 2.7, 3.2, 3.7, 4.2, 4.7], "epsilon_2": [4.269, 1.817, 0.793, 1.551, 3.573, 5.771, 7.616, 7.933, 7.669]}, "notes_on_the_results": {"remarks": ["Cell 1 gave no response to a field. Its gap in r²SCAN is under 0.25 eV, which is too narrow for a finite field.", "Cell 3 gave no response to a field. Its gap in r²SCAN is under 0.25 eV, which is too narrow for a finite field.", "Cell 4 gave no response to a field. Its gap in r²SCAN is under 0.25 eV, which is too narrow for a finite field.", "HSE06's highest filled and lowest empty levels at Γ, which may be a defect's, lie 0.22, 1.46, 0.24, 0.19 eV apart in the cells. It puts the six levels on each side of the gap 0.46 eV further apart, on average, than r²SCAN does.", "The cells' own indices are 2.607, 2.576, 2.604, 2.596, and those cells' mean density is 4.228 g/cm³."]}, "run_times": ["melt and quench on a learned NEP in LAMMPS, and an anneal on PET-MAD-S 1.6, 6 runs (97 to 103 atoms): 832 to 918 s each on 4 vCPUs (AMD EPYC).", "r²SCAN+rVV10 relaxation in VASP, 6 runs (97 to 103 atoms): 662 to 4,648 s each on 16 vCPUs (AMD EPYC, Intel Xeon).", "r²SCAN response to a field in VASP, with no result, 3 runs: 78 to 174 s each on 16 vCPUs (AMD EPYC, Intel Xeon).", "r²SCAN+rVV10 elastic constants in VASP, 6 runs (97 to 103 atoms): 807 to 1,381 s each on 16 vCPUs (AMD EPYC, Intel Xeon).", "HSE06 levels in VASP, 4 runs (97 to 103 atoms): 200 to 1,082 s each on 16 vCPUs (AMD EPYC, Intel Xeon).", "r²SCAN optical spectrum in VASP, 4 runs (97 to 103 atoms): 826 to 1,180 s each on 16 vCPUs (AMD EPYC).", "r²SCAN response to a field in VASP (103 atoms): 1,242 s on 16 vCPUs (Intel Xeon).", "r²SCAN+rVV10 force constants in VASP (103 atoms): 917 s on 16 vCPUs (AMD EPYC)."]}